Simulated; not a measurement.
{"formula": "Tl2MgCrF6", "space_group": "I4/mmm", "property": "refractive index and optical absorption", "method": {"name": "r²SCAN+U by independent particles, moved to HSE06's gap, without excitons, local fields, phonons or spin–orbit coupling", "program": "dft", "known_error": "We have no test on magnets, and in our tests on 54 other crystals with direct gaps over 1.2 eV, it missed the refractive index measured below the gap by 3% on average."}, "notes": ["Spin–orbit coupling, which is left out, narrows the band gap by an estimated 0.11 eV, and may move the onsets by as much.", "The onsets share the error of HSE06's gap. In our tests on 44 magnetic insulators of 3d metals, HSE06 missed the measured gap, mostly an edge of absorption, by 0.7 eV on average, and was usually too wide.", "Coordinates of k are in the reciprocal axes of the conventional cell.", "The remaining notes are on the crystal's structure and ground state.", "In our tests on five chlorides and bromides, the gap in r²SCAN with a U was up to 1.5 eV too narrow. We have tested no fluoride, whose gap may be several eV too narrow.", "With spin–orbit coupling a gap in r²SCAN+U is usually too narrow, so it needn't be nearer the real one than the gap without.", "r²SCAN+U can choose the wrong magnetic order, or give one to a crystal that really has none."], "caution": "Some of these results are doubtful; see the notes after them.", "values": {"refractive_index_at_long_wavelengths": 1.75, "electronic_permittivity": 3.08, "refractive_index_at_589_nm": 1.78, "refractive_index_at_589_nm_by_polarisation": {"across c": 1.78, "along c": 1.8}, "birefringence_at_long_wavelengths": 0.019, "birefringence_at_589_nm": 0.019, "abbe_number": null, "onset_of_direct_absorption_at_1_per_μm_eV": 4.04, "onset_above_band_gap_eV": 1.5, "onset_of_direct_absorption_at_10_per_μm_eV": 6.32, "direct_absorption_at_589_nm_per_μm": 0, "efficiency_of_an_ideal_solar_cell_0.5_μm_thick_by_direct_absorption_percent": 1.0}, "structure": {"cell": {"a": 5.962, "c": 8.044}, "sites": [["Tl", "4d", 0, 0.5, 0.25], ["Mg", "2a", 0, 0, 0], ["Cr", "2b", 0, 0, 0.5], ["F", "4e", 0, 0, 0.2532], ["F", "8h", 0.2378, 0.2378, 0]], "relaxed_in": "r²SCAN+U (U = 1 eV on Cr)", "starting_structure": "a calculated one from the Alexandria database"}, "ground_state": {"method": "r²SCAN+U", "program": "dft", "energy_above_hull_meV_per_atom": 51, "magnetic_order": "ferromagnetic", "kind_of_order_is_decided_in_this_method": false}, "notes_on_the_results": {"notes": ["Every transition is moved up by 1.43 eV, which makes the least direct gap 2.54 eV, as in HSE06. That is also its band gap.", "The transition across r²SCAN+U's least direct gap, at the zone-boundary point k = (0, 0, 1), is forbidden or nearly so: its Kane energy 2|p|²/m is under 0.01 eV. The first transition at that point whose mean Kane energy is 1 eV or more lies 2.76 eV higher.", "Direct absorption that is under 1 per μm, but can still matter in a thick piece, begins at the least direct gap of 2.54 eV.", "Some polarisation reaches 1 per μm at 3.95 eV, and at 4.82 eV all of them do, a spread of 0.86 eV. By axis, it is first reached at 3.95 eV across c and 4.82 eV along c.", "Up to 10 eV, the mean ε₂, smoothed by 0.1 eV, has peaks of 3.9 at 7.8 eV, 3.6 at 8.8 eV and 6.2 at 9.9 eV.", "The mean index rises by 0.0217 from 656 to 486 nm, for an Abbe number of 36.0, which doesn't count, since the crystal absorbs at or near those wavelengths.", "Sunlight (AM1.5G) offers 5.7 mA/cm² above the band gap of 2.54 eV, of which a film 500 nm thick on a mirror, with no reflection at its front, absorbs 0.5. With only the radiative loss of a perfect absorber with that gap, a film's efficiency would be 1.0%. That is as uncertain as the absorption near the edge.", "The shift exceeds the gap that it corrects, so the strength of the absorption near the edge is uncertain. Where that absorption is strong, the index is uncertain too, even at long wavelengths. In a magnet one shift for all transitions is crude, and those within an ion's own shell, which colour many such crystals, are missing. If p, d or f levels of Tl form a band edge, spin–orbit coupling mixes them, which can brighten a weak or forbidden transition, though not one that parity forbids, and can shrink the spread between polarisations.", "The remaining notes are on the crystal's structure and ground state.", "The magnetic order is undecided, since the lowest states are too close to rank with confidence.", "The gap depends on the order: in r²SCAN+U and on the same k-points, another state, with opposed spins and no net moment, has a gap that is 0.28 eV wider."]}, "run_times": {"this_property": ["HSE06 single point with band energies (10 atoms, 75 k-points, bands at 4 k-points, spin-polarised): 30 s on 16 vCPUs (Intel Xeon).", "r²SCAN+U single point with independent-particle optics (10 atoms, 384 k-points, 192-point k-mesh for the optics, 84 bands, k·p interpolation between the k-points, spin-polarised): 76 s on 4 vCPUs (Intel Xeon).", "r²SCAN+U single point with independent-particle optics (10 atoms, 384 k-points, 1 k-point for the optics, 19 empty bands, spin-polarised): 55 s on 4 vCPUs (Intel Xeon).", "Together these used 17 vCPU-minutes."]}}